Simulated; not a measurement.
{"formula": "HfVCo4", "space_group": "F-43m", "property": "plasma frequency and Fermi velocity", "method": {"name": "r²SCAN", "program": "The DFT code and BoltzTraP2 26.3.1", "known_error": "In our tests on 28 metals, its plasma frequencies missed the measured ones by 13% in the median and were mostly too high, most of all in the magnets Fe and FeSn, at 1.7 and 2.6 times the measured."}, "notes": ["BoltzTraP2 interpolated the bands from 104 irreducible k-points. The sums over the Fermi surface are at 300 K, without spin–orbit coupling. The plasma frequency is Drude's, unscreened. All electrons are taken to have one mean free path λ, which isn't calculated. Correlations that make electrons heavier are left out.", "These are the figures of the magnetic order that is given, and can change much with that order.", "The remaining notes are on the crystal's structure and ground state.", "r²SCAN puts the magnetic metals Cr, Fe and Co too low in energy beside many of their compounds, so one that has been made can seem unstable, most of all where that element is among its competing phases.", "r²SCAN can give a metal moments that are too large, or that the real one lacks, and can choose the wrong order."], "values": {"plasma_frequency_eV": 2.99, "rms_fermi_velocity_1e5_m_per_s": 2.34, "resistivity_times_mean_free_path_1e-16_ohm_m2": 14.4, "spin_polarisation_of_current_percent": -8}, "structure": {"cell": {"a": 6.757}, "sites": [["Hf", "4a", 0, 0, 0], ["V", "4c", 0.25, 0.25, 0.25], ["Co", "16e", 0.6245, 0.6245, 0.6245]], "relaxed_in": "r²SCAN", "starting_structure": "a calculated one from the Alexandria database"}, "ground_state": {"method": "r²SCAN", "program": "dft", "energy_above_hull_meV_per_atom": 79, "magnetic_order": "ferromagnetic"}, "notes_on_the_results": {"notes": ["The mean plasma frequency is 2.02 eV for the majority spin and 2.19 eV for the minority spin, which add in squares. In these sums the two spins have 0.14 and 0.66 states per eV and atom, with root-mean-square velocities of 3.78 and 1.89 × 10⁵ m/s. With one relaxation time, the current's spin polarisation is 8%, in favour of the minority spin."]}, "run_times": {"this_property": ["r²SCAN single point with band energies, 2 runs (6 atoms, 11×11×11 k-mesh, spin-polarised): 48 s (bands at 45 k-points) and 63 s (bands at 104 k-points) on 4 vCPUs (Intel Xeon).", "r²SCAN single point with band energies (6 atoms, 11×11×11 k-mesh, bands at 320 k-points, spin-polarised): 15 s on 16 vCPUs (AMD EPYC).", "BoltzTraP2, band interpolation and Boltzmann transport, 2 runs (6 atoms, 12 bands): 10 s (104 irreducible k-points) and 12 s (45 irreducible k-points) on 4 vCPUs (Intel Xeon).", "Together these used 13 vCPU-minutes."]}}